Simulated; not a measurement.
{"formula": "Ba7Cu3H17", "space_group": "P31c", "property": "Bader charges", "method": {"name": "r²SCAN, with Bader's analysis of the density", "program": "our DFT code", "known_error": "In our tests on over 100 crystals, our DFT code's and VASP's mean charges of an element differed by 0.01 e in the median, and by about 0.3 e at most, in perchlorates, where our DFT code's match a calculation with all the electrons."}, "notes": ["Sites are numbered by element in the order of the structure's list, and are given only where an element's atoms differ by 0.05 e or more.", "A Bader charge is not an oxidation state: in a salt it's usually smaller, and in an alloy it also counts how the atoms share the space.", "Our own script averages the atoms' charges, and gives any maximum of the density on a bond between two like atoms of a non-metal or metalloid to those atoms.", "The remaining notes are on the crystal's structure and ground state.", "The gap in r²SCAN is typically 20 to 30% too narrow, by our tests."], "structure": {"cell": {"a": 11.74, "c": 7.491}, "sites": [["Ba", "2b", "1/3", "2/3", 0], ["Ba", "6c", 0.104, 0.5445, 0.4803], ["Ba", "6c", 0.1235, 0.2714, 0.8362], ["Cu", "6c", 0.1595, 0.8185, 0.2482], ["H", "2b", "1/3", "2/3", 0.3329], ["H", "2b", "1/3", "2/3", 0.6437], ["H", "6c", 0.074, 0.6712, 0.1666], ["H", "6c", 0.0865, 0.9006, 0.1835], ["H", "6c", 0.0991, 0.404, 0.1593], ["H", "6c", 0.1236, 0.4975, 0.822], ["H", "6c", 0.1705, 0.823, 0.4654]], "relaxed_in": "r²SCAN", "starting_structure": "a calculated one from the Materials Project"}, "values": {"mean_charges_e": {"Ba": 1.43, "Cu": 0.09, "H": -0.6}, "charges_of_unlike_sites_e": {"H1": -0.69, "H2": -0.69, "H3": -0.57, "H4": -0.58, "H5": -0.54, "H6": -0.72, "H7": -0.56}, "mean_basin_volumes_Å3": {"Ba": 28.3, "Cu": 16.0, "H": 11.8}}, "ground_state": {"method": "r²SCAN", "program": "our DFT code", "energy_above_hull_meV_per_atom": 1, "magnetic_order": "none"}, "run_times": {"this_property": ["Our DFT code, r²SCAN single point with Bader charges (54 atoms, 80 k-points): 39 s on 16 vCPUs (AMD EPYC)."]}}